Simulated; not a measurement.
{"material": "amorphous Al₅₇Si₃₃B₁₀ oxide", "family": "silicate glasses and oxynitrides", "design": {"base": "Al", "second": "B", "second_percent": 10, "third": "Si", "third_percent": 33, "fourth": null, "fourth_percent": 0, "nitrogen": 0}, "nominal_atomic_percent": {"Al": 21.39, "B": 3.75, "O": 62.48, "Si": 12.38}, "method": "One cell of this glass, which learned potentials quenched from the melt and DFT then relaxed. One cell's values scatter about the glass's. Springs kept the hot anions from pairing. So fast a quench leaves more disorder than a real glass has, and the composition may really crystallise or unmix. VASP then calculated the cells in r²SCAN+rVV10 at one k-point, without spin. A cell counts as relaxed if no force is over 0.15 eV/Å. A learned potential proposes how the ions follow a strain or a field, and directions in which it slides are pinned. That can leave one cell's modulus a fifth too high. The moduli are Voigt's averages, an upper bound. Neighbours are counted within 1.32 times the cation's usual distance to its three nearest anions, and their means are over the cations. The mean bond length averages each kind of bond's median. The formation energy is from the elements' crystals and molecules, whose runs had their own cutoff and k-meshes, with no correction. The electrons' responses are plain r²SCAN's. The spectrum is of independent electrons on a finer mesh, with the empty bands raised by HSE06's shift. Tauc's line is fitted where α is 30,000 to 200,000 per cm, and no gap is given where it ends well below the cells' lowest transitions. The index is at 633 nm, from ε∞ in a finite field, with that spectrum's dispersion.", "check_against_measurements": {"summary": "Against measurements on dense films and bulk glasses of oxides and oxynitrides, this method's mean error, and its root-mean-square error in a change, were: density 1% low and 5% (45 cases); Young's modulus 18% low and 21% (29 cases); index 1% high and 3% (34 cases); dielectric constant κ 3% low and 37% (76 cases); Tauc gap 13% low and 23% (31 cases, and 1 with no value). Over amorphous materials of all sorts, they were 1% high and 2% for 50 bond lengths, and 1% high and 13% for 53 coordination numbers. No formation energy or thermal conductivity was compared.", "properties": {"density": {"bar": "met", "least_change_taken_as_resolved": "12%"}, "Young's modulus": {"bar": "missed, with an error in a change of 21% (23% among films), against a bar of 11% and 64% for predicting no change", "least_change_taken_as_resolved": "26%"}, "refractive index": {"bar": "missed, with an error in a change of 4.1% among films, against a bar of 3.5% and 19% for predicting no change", "least_change_taken_as_resolved": "7%"}, "dielectric constant κ": {"bar": "missed, with an error in a change of 37% (45% among films), against a bar of 15% and 90% for predicting no change", "least_change_taken_as_resolved": "45%"}, "Tauc gap": {"bar": "missed, with an error in a change of 23%, against a bar of 9% and 39% for predicting no change", "least_change_taken_as_resolved": "26%"}, "mean bond length": {"bar": "missed, with an error in a change of 2.7% among films, against a bar of 2% and 22% for predicting no change", "least_change_taken_as_resolved": "4%"}, "mean coordination number": {"bar": "missed, with an error in a change of 13% (15% among films), against a bar of 10% and 69% for predicting no change", "least_change_taken_as_resolved": "17%"}}}, "atoms_in_the_cell": {"Al": 20, "B": 4, "O": 60, "Si": 12}, "density_g_per_cm3": 2.741, "youngs_modulus_gpa": 108.041, "mean_coordination": 4.333, "mean_bond_length_angstrom": 1.729, "formation_energy_ev_per_atom": -3.005, "static_dielectric_constant": 5.906, "refractive_index": 1.588, "tauc_gap_ev": 5.993, "bulk_modulus_gpa": 79.306, "shear_modulus_gpa": 42.438, "electronic_dielectric_constant": 2.491, "hse06_gap_between_levels_at_gamma_ev": 5.682, "failures": [], "structure_from_the_learned_potential": {"cubic_cell_side_angstrom": 10.455, "positions_angstrom": {"Al": [[3.311, 9.712, 9.159], [4.598, 4.879, 6.097], [8.317, 4.467, 1.887], [6.338, 2.846, 2.395], [9.094, 8.108, 5.596], [5.464, 7.758, 10.195], [7.206, 3.438, 7.418], [7.192, 5.277, 9.487], [9.78, 5.885, 3.92], [0.41, 9.66, 2.201], [1.246, 7.604, 7.431], [4.227, 7.88, 5.371], [3.188, 2.868, 2.963], [5.673, 2.21, 5.022], [4.102, 6.58, 8.212], [8.493, 9.014, 0.131], [6.187, 10.304, 0.989], [2.009, 4.494, 7.143], [10.363, 2.744, 6.367], [0.92, 2.252, 9.592]], "B": [[9.061, 1.951, 8.778], [2.145, 5.02, 4.224], [7.016, 10.026, 6.394], [8.546, 8.035, 2.788]], "O": [[3.881, 0.17, 7.861], [5.837, 6.368, 9.185], [8.628, 4.848, 0.054], [0.216, 8.614, 6.162], [1.756, 2.702, 6.466], [5.76, 9.563, 2.501], [8.454, 3.223, 6.156], [6.588, 4.461, 1.814], [6.171, 9.506, 7.308], [4.939, 7.323, 3.919], [2.93, 4.83, 5.447], [0.142, 4.525, 6.774], [1.673, 8.865, 8.642], [5.052, 7.296, 1.321], [9.201, 8.826, 1.896], [0.969, 5.67, 4.391], [1.19, 3.322, 0.588], [2.609, 4.511, 3.086], [2.35, 6.24, 7.792], [10.016, 2.208, 4.698], [7.8, 2.105, 8.44], [7.945, 0.287, 0.842], [1.189, 9.07, 0.759], [7.311, 7.524, 2.702], [8.367, 2.673, 1.829], [8.878, 7.291, 10.289], [4.9, 2.812, 3.517], [1.17, 9.267, 3.698], [8.052, 9.446, 5.791], [1.603, 3.793, 8.775], [9.606, 5.824, 2.028], [4.49, 9.565, 5.409], [8.102, 5.03, 7.922], [4.076, 8.092, 9.137], [3.18, 1.996, 1.491], [4.115, 2.354, 9.542], [10.187, 1.997, 7.983], [8.75, 4.404, 3.754], [6.715, 8.961, 10.334], [3.483, 4.843, 10.175], [1.822, 0.17, 5.933], [9.581, 1.945, 10.096], [6.394, 0.839, 6.03], [3.96, 4.417, 7.734], [5.758, 1.644, 1.145], [4.155, 1.594, 5.887], [9.681, 9.745, 9.504], [4.777, 6.596, 6.532], [2.32, 1.866, 4.032], [7.208, 2.315, 3.996], [4.341, 10.378, 0.095], [8.946, 6.31, 5.746], [9.336, 7.678, 3.88], [10.331, 0.822, 1.879], [0.844, 5.866, 10.425], [6.092, 3.912, 9.036], [1.66, 0.636, 9.629], [5.907, 3.688, 6.113], [10.178, 6.804, 7.931], [2.469, 8.015, 5.813]], "Si": [[4.239, 1.508, 0.471], [9.066, 1.412, 1.141], [0.789, 9.681, 9.781], [2.526, 1.576, 5.553], [8.608, 2.959, 4.54], [1.475, 9.212, 5.247], [9.737, 6.084, 0.397], [5.684, 7.944, 2.638], [4.453, 3.874, 9.207], [4.885, 0.052, 6.643], [9.448, 5.634, 7.148], [1.814, 4.555, 10.244]]}}, "structure_relaxed_by_dft": {"cubic_cell_side_angstrom": 10.442, "positions_angstrom": {"Al": [[3.266, 9.748, 9.149], [4.617, 4.913, 6.106], [8.341, 4.379, 1.893], [6.354, 2.822, 2.438], [9.077, 8.111, 5.55], [5.348, 7.763, 10.206], [7.205, 3.51, 7.481], [7.288, 5.485, 9.495], [9.778, 5.877, 3.915], [0.435, 9.521, 2.127], [1.264, 7.615, 7.358], [4.24, 7.883, 5.37], [3.219, 2.93, 2.955], [5.675, 2.24, 5.064], [4.087, 6.602, 8.199], [8.399, 8.897, 0.076], [6.148, 10.277, 1.009], [2.039, 4.497, 7.154], [10.364, 2.761, 6.414], [0.886, 2.259, 9.598]], "B": [[9.017, 1.952, 8.815], [2.175, 5.059, 4.221], [7.009, 10.014, 6.421], [8.528, 7.949, 2.698]], "O": [[3.871, 0.211, 7.858], [5.785, 6.419, 9.177], [8.656, 4.686, 0.052], [0.226, 8.603, 6.073], [1.765, 2.702, 6.478], [5.723, 9.53, 2.519], [8.458, 3.284, 6.198], [6.618, 4.445, 1.899], [6.15, 9.489, 7.325], [4.96, 7.274, 3.944], [2.951, 4.835, 5.454], [0.179, 4.544, 6.792], [1.651, 8.904, 8.537], [4.943, 7.287, 1.341], [9.238, 8.629, 1.74], [0.988, 5.698, 4.376], [1.106, 3.355, 0.596], [2.668, 4.579, 3.076], [2.34, 6.25, 7.777], [9.996, 2.145, 4.783], [7.763, 2.123, 8.463], [7.921, 0.185, 0.874], [1.233, 9.001, 0.672], [7.274, 7.496, 2.604], [8.341, 2.581, 1.868], [8.582, 7.052, 10.174], [4.911, 2.806, 3.54], [1.228, 9.179, 3.614], [8.043, 9.442, 5.807], [1.645, 3.774, 8.782], [9.564, 5.816, 2.006], [4.499, 9.566, 5.402], [8.125, 5.106, 7.919], [3.991, 8.111, 9.139], [3.213, 2.139, 1.436], [4.236, 2.399, 9.51], [10.162, 2.045, 8.031], [8.824, 4.351, 3.747], [6.627, 8.931, 10.323], [3.478, 4.851, 10.205], [1.826, 0.175, 5.843], [9.55, 1.843, 10.127], [6.382, 0.859, 6.075], [3.988, 4.473, 7.756], [5.773, 1.63, 1.181], [4.146, 1.601, 5.863], [9.626, 9.588, 9.469], [4.79, 6.625, 6.536], [2.308, 1.95, 4.004], [7.211, 2.316, 4.053], [4.306, 10.408, 0.104], [8.964, 6.3, 5.695], [9.284, 7.671, 3.832], [10.294, 0.694, 1.912], [0.802, 5.874, 10.371], [6.159, 4.036, 9.063], [1.611, 0.63, 9.612], [5.913, 3.717, 6.145], [10.17, 6.864, 7.885], [2.483, 8.007, 5.788]], "Si": [[4.274, 1.561, 0.457], [9.036, 1.313, 1.181], [0.758, 9.636, 9.709], [2.518, 1.6, 5.518], [8.618, 2.946, 4.593], [1.493, 9.192, 5.176], [9.675, 5.981, 0.364], [5.645, 7.909, 2.638], [4.521, 3.948, 9.23], [4.876, 0.074, 6.642], [9.467, 5.663, 7.12], [1.808, 4.561, 10.241]]}}, "run_times": ["melt and quench on the learned potential PET-MAD-S 1.6 (with VASP's single points, to correct its pressure), 6 runs (96 to 104 atoms): 8,415 to 8,962 s each on 4 vCPUs (AMD EPYC).", "r²SCAN+rVV10 relaxation in VASP, 6 runs (96 to 104 atoms): 283 to 625 s each on 16 vCPUs (AMD EPYC, Intel Xeon).", "r²SCAN response to a field in VASP, 4 runs (96 to 101 atoms): 883 to 2,445 s each on 16 vCPUs (AMD EPYC).", "r²SCAN response to a field in VASP (again, by damped steps, as the Born charges had missed their sum rule) (101 atoms): 1,943 s on 16 vCPUs (AMD EPYC).", "r²SCAN+rVV10 force constants in VASP, 4 runs (96 to 101 atoms): 429 to 673 s each on 16 vCPUs (AMD EPYC, Intel Xeon).", "r²SCAN+rVV10 elastic constants in VASP, 6 runs (96 to 104 atoms): 605 to 967 s each on 16 vCPUs (AMD EPYC, Intel Xeon).", "HSE06 levels in VASP, 4 runs (96 to 101 atoms): 118 to 162 s each on 16 vCPUs (AMD EPYC, Intel Xeon).", "r²SCAN optical spectrum in VASP, 4 runs (96 to 101 atoms): 398 to 570 s each on 16 vCPUs (AMD EPYC, Intel Xeon)."]}